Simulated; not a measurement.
{"formula": "VSb2", "space_group": "Fddd", "property": "relaxed structure and formation energy", "method": {"name": "r²SCAN", "program": "dft", "known_error": "On magnetic metals in our tests, it missed measured formation enthalpies by 0.08 eV per atom and volumes by 2% on average. Its competing phases and elements may have used any of our builds. Put on one zero, their energies agreed within 0.13 meV per atom in nine of ten, but about one magnetic run in fifty ended in another state."}, "notes": ["A learned potential took the relaxation's first steps, and DFT finished it. No distortion of lower symmetry was looked for, except any that an order of spins or orbitals brings, so the crystal may be unstable against one.", "The values with spin–orbit coupling rest on a further run, with no atom moved and the spins started along c. All the others leave it out.", "The hull is built from a list of measured and predicted phases of these elements, in the same method. Most of those were relaxed by a learned potential and then loosely by DFT, which in a few left the potential's cell as it was.", "In our tests the cohesive energies of 22 transition metals missed by 0.4 eV per atom on average, and a compound carries its elements' errors in proportion.", "The states at the Fermi level are averaged over about 0.1 eV.", "A label such as Sb1 counts that element's sites, in the structure's order.", "The formation energy is relative to bcc V and rhombohedral Sb.", "r²SCAN can give a metal moments that are too large, or that the real one lacks, and can choose the wrong order.", "r²SCAN's large moments on V made several metals' volumes over 5% too large in our tests."], "caution": "Some of these results are doubtful; see the notes after them.", "values": {"formation_energy_eV_per_atom": -0.045, "energy_above_hull_meV_per_atom": 148, "cohesive_energy_eV_per_atom": 3.3, "band_gap_eV": 0.0, "states_at_fermi_level_per_eV_per_atom": 0.36, "unenhanced_sommerfeld_coefficient_mJ_per_K2_per_mol_of_atoms": 0.84, "density_g_per_cm3": 7.82, "volume_Å3_per_atom": 20.84, "magnetic_order": "antiferromagnetic", "kind_of_order_is_decided_in_this_method": true, "net_moment_μB_per_formula_unit": 0.0, "formation_energy_with_spin_orbit_eV_per_atom": -0.041, "band_gap_with_spin_orbit_eV": 0.0, "states_at_fermi_level_with_spin_orbit_per_eV_per_atom": 0.36, "dimensions_of_bonding": 3, "is_polar": false, "nearest_neighbours_Å": {"V–Sb": 2.83}, "neighbours": {"V": "8 Sb at 2.83 to 2.97 Å and 2 V at 2.83 Å", "Sb1": "4 V (2 at 2.83 and 2 at 2.86 Å) and 2 Sb at 3.12 Å", "Sb2": "4 V (2 at 2.84 and 2 at 2.97 Å) and 3 Sb (1 at 2.90 and 2 at 3.33 Å)"}, "lowest_mixture_of_other_formulas": [{"formula": "V3Sb4", "space_group": "C2/m", "share_of_atoms": 0.778, "formation_energy_eV_per_atom": -0.247, "structure_is_from": "Alexandria"}, {"formula": "Sb", "share_of_atoms": 0.222}], "energy_above_that_mixture_meV_per_atom": 148}, "measured": ["Measured on VSb2 (I4/mcm): volume 20.18 Å³/atom (293 K, diffraction)."], "structure": {"origin_choice": 2, "cell": {"a": 5.413, "b": 9.929, "c": 18.609}, "sites": [["V", "16g", 0.125, 0.125, 0.2484], ["Sb", "16f", 0.125, 0.2964, 0.125], ["Sb", "16g", 0.125, 0.125, 0.5471]], "relaxed_in": "r²SCAN", "before_relaxation": {"source": "a calculated one from the Open Quantum Materials Database", "space_group": "Fddd", "origin_choice": 2, "cell": {"a": 5.47, "b": 9.726, "c": 18.38}, "sites": [["V", "16g", 0.125, 0.125, 0.2519], ["Sb", "16f", 0.125, 0.2877, 0.125], ["Sb", "16g", 0.125, 0.125, 0.5459]]}}, "notes_on_the_results": {"notes": ["Another structure of this formula, one built by analogy with a form of CrSb₂, in space group Pnnm, lies 93 meV per atom below the crystal. That structure has a formation energy of −0.137 eV per atom and 23.8 Å³ per atom, and is listed with 6 atoms in its primitive cell. On its own mesh of k-points, that structure's gap is zero in r²SCAN (a full calculation may find another magnetic order, and a gap that differs by about 1 eV).", "Another structure of this formula, a measured one (COD 8100157) in space group I4/mcm, lies 43 meV per atom below the crystal."]}, "run_times": {"relaxation_and_ground_state": ["The learned potential PET-OMat, first guess at the structure, which DFT may not use (12 atoms): 11 s on 4 vCPUs (Intel Xeon).", "r²SCAN single point, 9 runs (12 atoms): from 17 s (160 k-points, light settings) to 46 s (160 k-points, spin-polarised, light settings) on 4 vCPUs (Intel Xeon), summing to 5.4 min.", "r²SCAN single point, 14 runs (spin-polarised): from 10 s to 1.9 min (both of those: 12 atoms, 160 k-points, light settings) on 16 vCPUs (Intel Xeon), summing to 9.3 min.", "r²SCAN relaxation, 4 runs (12 atoms, 160 k-points, spin-polarised): from 19 s (7 steps) to 53 s (8 steps) on 16 vCPUs, summing to 2.5 min.", "r²SCAN single point with band energies (12 atoms, 384 k-points, bands at 200 k-points, spin-polarised): 33 s on 16 vCPUs (AMD EPYC).", "r²SCAN single point with density of states (12 atoms, 81 k-points, 648-point k-mesh for the density of states, spin-polarised): 50 s on 16 vCPUs (Intel Xeon).", "r²SCAN+SOC single point with density of states (12 atoms, 81 k-points, 648-point k-mesh for the density of states): 97 s on 16 vCPUs (Intel Xeon).", "Together these used 4.3 vCPU-hours."]}}